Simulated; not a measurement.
{"formula": "CaSn2O4", "space_group": "Imma", "property": "infrared spectrum", "method": {"name": "r²SCAN, from the harmonic vibrations at Γ and the Born charges", "program": "dft", "known_error": "In our tests of r²SCAN on 200 measured infrared and Raman lines of 41 crystals, half of the frequencies were within 1.6% and nine in ten within 7%, soft ones worst, but no intensity was compared with a measurement."}, "notes": ["By symmetry, the optical modes are 5Ag + 2B1g + 4B2g + 4B3g, seen in Raman spectra alone; 8B1u + 6B2u + 6B3u, seen in infrared spectra alone; and 4Au, seen in neither.", "Only a few kinds of bond are examined in naming a mode's motion, so it may also stretch others.", "The lines are at their harmonic, transverse frequencies. Stability away from Γ wasn't calculated. Intensities are areas, averaged over directions and for a mole of the formula as it's written. A relative one has the largest as 100, and is null where symmetry forbids the line. Brackets give the direction of the field that is absorbed. Only the main shares of the kinetic energy are given.", "The values leave out spin–orbit coupling.", "The remaining notes are on the crystal's structure and ground state.", "The gap in r²SCAN is typically 20 to 30% too narrow, by our tests."], "caution": "Some of these results are doubtful; see the notes after them.", "structure": {"cell": {"a": 6.241, "b": 7.549, "c": 9.138}, "sites": [["Ca", "4a", 0, 0, 0], ["Sn", "4c", 0.25, 0.25, 0.25], ["Sn", "4e", 0, 0.25, 0.6297], ["O", "8h", 0, 0.0687, 0.2475], ["O", "8i", 0.2452, 0.25, 0.0195]], "relaxed_in": "r²SCAN", "starting_structure": "a calculated one from the Alexandria database"}, "values": {"infrared_active_lines": 20, "strongest_line_cm-1": 360, "its_intensity_km_per_mol": 1256, "total_intensity_km_per_mol": 5568, "highest_polar_longitudinal_frequency_cm-1": 641, "lines": [{"frequency_cm-1": 85, "symmetry": "B2u (∥ b)", "relative_intensity": 13, "raman_active": false, "kinetic_energy": "Sn 59%, Ca 28%"}, {"frequency_cm-1": 92, "symmetry": "B3g", "relative_intensity": null, "raman_active": true, "kinetic_energy": "Sn 97%"}, {"frequency_cm-1": 99, "symmetry": "Au", "relative_intensity": null, "raman_active": false, "kinetic_energy": "Sn 60%, Ca 25%, O 15%"}, {"frequency_cm-1": 111, "symmetry": "B3u (∥ a)", "relative_intensity": 0, "raman_active": false, "kinetic_energy": "Sn 66%, Ca 25%"}, {"frequency_cm-1": 114, "symmetry": "B3u (∥ a)", "relative_intensity": 0, "raman_active": false, "kinetic_energy": "Sn 85%"}, {"frequency_cm-1": 116, "symmetry": "B2g", "relative_intensity": null, "raman_active": true, "kinetic_energy": "Sn 92%"}, {"frequency_cm-1": 129, "symmetry": "B2u (∥ b)", "relative_intensity": 0, "raman_active": false, "kinetic_energy": "Ca 59%, Sn 33%"}, {"frequency_cm-1": 136, "symmetry": "Ag", "relative_intensity": null, "raman_active": true, "kinetic_energy": "Sn 96%"}, {"frequency_cm-1": 146, "symmetry": "B1u (∥ c)", "relative_intensity": 1, "raman_active": false, "kinetic_energy": "Sn 75%, Ca 16%"}, {"frequency_cm-1": 178, "symmetry": "B1u (∥ c)", "relative_intensity": 0, "raman_active": false, "kinetic_energy": "Ca 81%"}, {"frequency_cm-1": 195, "symmetry": "Au", "relative_intensity": null, "raman_active": false, "kinetic_energy": "Ca 75%, Sn 23%"}, {"frequency_cm-1": 219, "symmetry": "B2u (∥ b)", "relative_intensity": 15, "raman_active": false, "kinetic_energy": "O 58%, Ca 40%"}, {"frequency_cm-1": 237, "symmetry": "B3g", "relative_intensity": null, "raman_active": true, "kinetic_energy": "O 99%"}, {"frequency_cm-1": 255, "symmetry": "B3u (∥ a)", "relative_intensity": 16, "raman_active": false, "kinetic_energy": "Ca 57%, Sn 36%"}, {"frequency_cm-1": 263, "symmetry": "B1g", "relative_intensity": null, "raman_active": true, "kinetic_energy": "O 100%"}, {"frequency_cm-1": 266, "symmetry": "B1u (∥ c)", "relative_intensity": 5, "raman_active": false, "kinetic_energy": "Sn 69%, Ca 18%"}, {"frequency_cm-1": 268, "symmetry": "Au", "relative_intensity": null, "raman_active": false, "kinetic_energy": "O 87%"}, {"frequency_cm-1": 274, "symmetry": "B2u (∥ b)", "relative_intensity": 17, "raman_active": false, "kinetic_energy": "O 79%, Ca 20%"}, {"frequency_cm-1": 313, "symmetry": "Ag", "relative_intensity": null, "raman_active": true, "kinetic_energy": "O 99%"}, {"frequency_cm-1": 322, "symmetry": "B3g", "relative_intensity": null, "raman_active": true, "kinetic_energy": "O 99%", "motion": "stretches Sn–O"}, {"frequency_cm-1": 329, "symmetry": "B1u (∥ c)", "relative_intensity": 3, "raman_active": false, "kinetic_energy": "Ca 52%, Sn 29%, O 19%"}, {"frequency_cm-1": 330, "symmetry": "B2g", "relative_intensity": null, "raman_active": true, "kinetic_energy": "O 97%"}, {"frequency_cm-1": 340, "symmetry": "B3u (∥ a)", "relative_intensity": 49, "raman_active": false, "kinetic_energy": "O 77%, Sn 23%", "motion": "stretches Sn–O"}, {"frequency_cm-1": 360, "symmetry": "B1u (∥ c)", "relative_intensity": 100, "raman_active": false, "kinetic_energy": "O 66%, Ca 18%, Sn 16%"}, {"frequency_cm-1": 362, "symmetry": "B2u (∥ b)", "relative_intensity": 0, "raman_active": false, "kinetic_energy": "O 53%, Ca 41%"}, {"frequency_cm-1": 374, "symmetry": "B1g", "relative_intensity": null, "raman_active": true, "kinetic_energy": "O 100%", "motion": "stretches Sn–O"}, {"frequency_cm-1": 419, "symmetry": "B1u (∥ c)", "relative_intensity": 0, "raman_active": false, "kinetic_energy": "O 78%, Sn 18%"}, {"frequency_cm-1": 427, "symmetry": "B2u (∥ b)", "relative_intensity": 92, "raman_active": false, "kinetic_energy": "O 70%, Sn 30%", "motion": "stretches Sn–O"}, {"frequency_cm-1": 432, "symmetry": "B2g", "relative_intensity": null, "raman_active": true, "kinetic_energy": "O 96%", "motion": "stretches Sn–O"}, {"frequency_cm-1": 434, "symmetry": "B3g", "relative_intensity": null, "raman_active": true, "kinetic_energy": "O 100%"}, {"frequency_cm-1": 437, "symmetry": "Ag", "relative_intensity": null, "raman_active": true, "kinetic_energy": "O 100%", "motion": "stretches Sn–O"}, {"frequency_cm-1": 446, "symmetry": "B3u (∥ a)", "relative_intensity": 56, "raman_active": false, "kinetic_energy": "O 85%", "motion": "stretches Sn–O"}, {"frequency_cm-1": 474, "symmetry": "B3u (∥ a)", "relative_intensity": 25, "raman_active": false, "kinetic_energy": "O 94%", "motion": "stretches Sn–O"}, {"frequency_cm-1": 504, "symmetry": "Ag", "relative_intensity": null, "raman_active": true, "kinetic_energy": "O 99%", "motion": "stretches Sn–O"}, {"frequency_cm-1": 505, "symmetry": "Au", "relative_intensity": null, "raman_active": false, "kinetic_energy": "O 95%", "motion": "stretches Sn–O"}, {"frequency_cm-1": 514, "symmetry": "B1u (∥ c)", "relative_intensity": 21, "raman_active": false, "kinetic_energy": "O 95%", "motion": "stretches Sn–O"}, {"frequency_cm-1": 550, "symmetry": "B1u (∥ c)", "relative_intensity": 30, "raman_active": false, "kinetic_energy": "O 95%", "motion": "stretches Sn–O"}, {"frequency_cm-1": 574, "symmetry": "B2g", "relative_intensity": null, "raman_active": true, "kinetic_energy": "O 99%", "motion": "stretches Sn–O"}, {"frequency_cm-1": 606, "symmetry": "Ag", "relative_intensity": null, "raman_active": true, "kinetic_energy": "O 98%", "motion": "stretches Sn–O"}]}, "ground_state": {"method": "r²SCAN", "program": "dft", "energy_above_hull_meV_per_atom": 119, "magnetic_order": "none"}, "notes_on_the_results": {"notes": ["The second strongest line, at 427 cm⁻¹, is 92% as strong as the strongest, so a small error could make them change places.", "The Born charges, as means over directions and each element's atoms, are 2.52 for Ca, 3.39 for Sn and −2.33 for O. A line's dipole needn't follow from the mean Born charges, since their principal values run from 2.32 to 4.92 for Sn and from −3.74 to −1.36 for O.", "The remaining notes are on the crystal's structure and ground state.", "Learned potentials relaxed some other structures of this formula and put them higher, and DFT didn't calculate them, so one may still be lower."]}, "run_times": {"this_property": ["r²SCAN DFPT Γ-point phonons, permittivity and Born charges with their ground state (14 atoms, 72 k-points, further k-points of its own for the field's response): 2.7 min on 4 vCPUs (Intel Xeon Platinum 8488C)."]}}